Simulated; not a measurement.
{"formula": "Pt3CuAs8", "space_group": "R-3", "property": "electric field gradients and quadrupole couplings", "method": {"name": "r²SCAN", "program": "dft", "known_error": "In our tests on 74 crystals, 83 quadrupole couplings of various elements lay typically 10% from the measured ones, and within 25% four times in five, though small ones can be far off."}, "notes": ["The gradients are for atoms at rest. Vzz is the tensor's principal value of largest size. A coupling is the size of eQVzz/h, for the isotope's tabulated quadrupole moment Q (Stone, IAEA, INDC(NDS)-0833, 2021). A site's number counts its element's sites in the structure's order.", "Spin–orbit coupling is left out, which can move the gradients at and beside Pt. In our tests it moved some heavy elements' by next to nothing, and Bi's in Bi₂Se₃ by over half."], "caution": "Some of these results are doubtful; see the notes after them.", "values": {"sites": {"Pt": {"Vzz_1e21_V_per_m2": null}, "Cu": {"Vzz_1e21_V_per_m2": -1.12, "asymmetry": 0.0, "Vzz_axis": "along c", "isotope": "63Cu", "quadrupole_coupling_size_MHz": 5.94, "highest_NQR_line_MHz": 2.97}, "As1": {"Vzz_1e21_V_per_m2": 6.96, "asymmetry": 0.0, "isotope": "75As", "quadrupole_coupling_size_MHz": 52.4, "highest_NQR_line_MHz": 26.2}, "As2": {"Vzz_1e21_V_per_m2": 4.57, "asymmetry": 0.46, "isotope": "75As", "quadrupole_coupling_size_MHz": 34.4, "highest_NQR_line_MHz": 17.8}}}, "structure": {"cell": {"a": 8.475, "c": 10.436}, "sites": [["Pt", "9d", 0.5, 0, 0.5], ["Cu", "3b", 0, 0, 0.5], ["As", "6c", 0, 0, 0.1155], ["As", "18f", 0.0111, 0.2542, 0.3733]], "relaxed_in": "r²SCAN", "starting_structure": "a calculated one, made by putting other elements into a structure from the Materials Project or the Crystallography Open Database and relaxing it with the learned potential PET-OMat"}, "ground_state": {"method": "r²SCAN", "program": "dft", "energy_above_hull_meV_per_atom": 53, "magnetic_order": "none"}, "notes_on_the_results": {"notes": ["In 10²¹ V/m², Vzz comes out as −5.11 (asymmetry 0.69) at Pt. That isn't given as a value, since it's what is left of large parts that cancel, on which our codes have disagreed.", "By Löwdin's projections, Cu's d orbitals hold 9.57 electrons, and dxy + dx²−y² − (dxz + dyz)/2 − dz² is −0.03, with z along the axis of Vzz. These counts move charge from anions to cations, so they compare only between sites with like neighbours, and to about 0.03 electron. A positive imbalance makes Vzz more positive, but uneven p orbitals, which aren't counted, often outweigh it.", "At As1 and As2, a coarser mesh of k-points may change the gradient by up to a quarter, or by 0.04 × 10²¹ V/m² where it is small."]}, "run_times": {"this_property": ["r²SCAN single point with electric field gradients, 2 runs (12 atoms): 10 s (432 k-points) and 14 s (864 k-points) on 16 vCPUs (AMD EPYC).", "r²SCAN single point (12 atoms, 432 k-points): 10 s on 16 vCPUs (AMD EPYC).", "Together these used 9.1 vCPU-minutes."]}}